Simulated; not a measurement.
{"formula": "TiFe4Al3", "space_group": "P4/mmm", "property": "magnetic moments under pressure", "method": {"name": "r²SCAN, from cells of slightly less and more volume with the shape and atoms relaxed, at 0 K", "program": "dft", "known_error": "In our tests of r²SCAN on three strongly magnetic metals, the net moment's fall with pressure was within 12% of the measured one in two of them, but three times too small in YFe₂, and in 29 crystals whose d ln m/d ln V was 1 or more, another meta-GGA found no magnetic order in half, and typically differed by a factor of two in the rest."}, "notes": ["The remaining notes are on the crystal's structure and ground state.", "r²SCAN puts the magnetic metals Cr, Fe and Co too low in energy beside many of their compounds, so one that has been made can seem unstable, most of all where that element is among its competing phases.", "r²SCAN can give a metal moments that are too large, or that the real one lacks, and can choose the wrong order."], "caution": "Some of these results are doubtful; see the notes after them.", "structure": {"cell": {"a": 2.972, "c": 11.157}, "sites": [["Ti", "1a", 0, 0, 0], ["Fe", "2h", 0.5, 0.5, 0.13], ["Fe", "2h", 0.5, 0.5, 0.3832], ["Al", "1b", 0, 0, 0.5], ["Al", "2g", 0, 0, 0.2498]], "relaxed_in": "r²SCAN", "starting_structure": "a calculated one from the Alexandria database"}, "values": {"log_moment_slope_with_log_volume": 3.55, "hydrostatic_bulk_modulus_GPa": 145}, "ground_state": {"method": "r²SCAN", "program": "dft", "energy_above_hull_meV_per_atom": 93, "magnetic_order": "antiferromagnetic"}, "notes_on_the_results": {"notes": ["With 2% less and more volume (steps of 0.02 in ln V), and the shape and atoms relaxed, in the same magnetic order, the pressure changes by +3.06 and −2.75 GPa, which is a bulk modulus of 145 GPa. Each 1% of volume changes a by 0.35% and c by 0.30%.", "The integral of the spin density's size, which is 0.73 μB per atom, changes by −6.48% when squeezed and by +7.72% when stretched, so d ln m/d ln V is 3.55.", "Its elastic constants didn't settle whether the structure is mechanically stable, and these results are for it with its symmetry kept.", "The remaining notes are on the crystal's structure and ground state.", "In its magnetic order, a distortion strains the crystal by up to 0.2%, which is averaged out in the structure that is given."]}, "run_times": {"this_property": ["r²SCAN relaxation in a fixed cell, 8 runs (16 atoms, 432 k-points, spin-polarised): from 45 s to 72 s (both of those: 3 steps) on 16 vCPUs (AMD EPYC), summing to 7.6 min."]}}